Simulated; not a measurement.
{"formula": "Y2PdCu2", "space_group": "C2/m", "property": "electric field gradients and quadrupole couplings", "method": {"name": "r²SCAN", "program": "our DFT code", "known_error": "In our tests on 74 crystals, 83 quadrupole couplings of various elements lay typically 10% from the measured ones, and within 25% four times in five, though small ones can be far off."}, "notes": ["The gradients are for atoms at rest. Vzz is the tensor's principal value of largest size. A coupling is the size of eQVzz/h, for the isotope's tabulated quadrupole moment Q (Stone, IAEA, INDC(NDS)-0833, 2021). A site's number counts its element's sites in the structure's order.", "The gradient at Pd is what is left of large parts that cancel. In our repeats of gradients over 0.3 × 10²¹ V/m² that passed our other checks, our DFT code's and VASP's sizes differed by over a quarter at 3 of 36 sites of Pd and 12 of 55 of Pt."], "caution": "Some of these results are doubtful; see the notes after them.", "structure": {"cell": {"a": 10.189, "b": 4.038, "c": 10.7, "beta": 114.55}, "sites": [["Y", "4i", 0.0161, 0, 0.341], ["Y", "4i", 0.1922, 0, 0.116], ["Pd", "4i", 0.2847, 0, 0.6698], ["Cu", "4i", 0.3663, 0, 0.4451], ["Cu", "4i", 0.4767, 0, 0.1071]], "relaxed_in": "r²SCAN", "starting_structure": "a calculated one from the Alexandria database"}, "values": {"sites": {"Y1": {"Vzz_1e21_V_per_m2": 2.95, "asymmetry": 0.41}, "Y2": {"Vzz_1e21_V_per_m2": 3.91, "asymmetry": 0.25}, "Pd": {"Vzz_1e21_V_per_m2": -8.09, "asymmetry": 0.51, "isotope": "105Pd", "quadrupole_coupling_size_MHz": 129, "highest_NQR_line_MHz": 37.0}, "Cu1": {"Vzz_1e21_V_per_m2": 3.32, "asymmetry": 0.94, "Vzz_axis": "at 82° to its shortest bond (to Cu)", "isotope": "63Cu", "quadrupole_coupling_size_MHz": 17.6, "highest_NQR_line_MHz": 10.0}, "Cu2": {"Vzz_1e21_V_per_m2": -5.0, "asymmetry": 0.06, "Vzz_axis": "at 40° to its shortest bond (to Cu)", "isotope": "63Cu", "quadrupole_coupling_size_MHz": 26.6, "highest_NQR_line_MHz": 13.3}}}, "ground_state": {"method": "r²SCAN", "program": "our DFT code", "energy_above_hull_meV_per_atom": 55, "magnetic_order": "none"}, "notes_on_the_results": {"notes": ["By Löwdin's projections, Cu1's d orbitals hold 9.74 electrons, and dxy + dx²−y² − (dxz + dyz)/2 − dz² is 0.00, with z along the axis of Vzz; Cu2's d orbitals hold 9.71 electrons, and dxy + dx²−y² − (dxz + dyz)/2 − dz² is 0.00, with z along the axis of Vzz. These counts move charge from anions to cations, so they compare only between sites with like neighbours, and to about 0.03 electron. A positive imbalance makes Vzz more positive, but uneven p orbitals, which aren't counted, often outweigh it.", "At Y1, Y2 and Pd, a coarser mesh of k-points may change the gradient by up to a quarter, or by 0.04 × 10²¹ V/m² where it is small.", "Where the asymmetry is near 1, Vzz's sign and axis say little."]}, "run_times": {"this_property": ["Our DFT code, r²SCAN single point with electric field gradients, 2 runs (10 atoms): 22 s (960 k-points) and 38 s (2,304 k-points) on 16 vCPUs (AMD EPYC).", "Our DFT code, r²SCAN single point (10 atoms, 540 k-points): 33 s on 16 vCPUs (Intel Xeon).", "Together these used 25 vCPU-minutes."]}}